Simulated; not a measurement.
{"formula": "CoFeF4", "space_group": "P2_1/c", "property": "phonon spectrum", "method": {"name": "harmonic phonons by finite displacements in r²SCAN+U", "program": "The DFT code for the forces and phonopy 4.13 for the interpolation, with our own scripts for the force constants and sums", "known_error": "In our tests of r²SCAN on magnetic insulators, mostly with a U, the highest optical frequency at Γ, without any longitudinal shift, was typically 1% from the measured one and at worst 35% (17 crystals), and the entropy, which lacks the spins' part, up to 22% too low (4)."}, "notes": ["The force constants are from frozen waves at 8 distinct wavevectors, on a superlattice that is at least 9 Å across.", "The LO–TO splitting is from Born charges and ε∞ found by perturbation theory with PBEsol+U, on the crystal as relaxed in PBEsol+U, with a U of 3.32 eV on Co and 3.5 eV on Fe, so the longitudinal modes and the highest frequency are less sure than the rest.", "The optical frequencies at Γ are without the shift of the longitudinal modes.", "On a superlattice under 10 Å across the displacements may be off by 5% or more, since it has few of the long waves on which they rest.", "The sums over the modes are given whether or not the crystal survives to each temperature, and leave out anharmonicity, thermal expansion and the spins' part.", "An instability between the calculated wavevectors could be missed, as could a weak one to a uniform strain.", "The Debye temperature is that of a Debye spectrum with the same mean frequency, and can lie far from the usual one, which rests on the sound waves.", "The dispersion's lines are in the reciprocal axes of the conventional cell, and run from Γ up to the wave that doubles the primitive cell. A point with * is interpolated, which is least sure for the lowest branches, and can make a real mode imaginary. At ζ = 0 the longitudinal modes have their shift for that direction. On a superlattice under 10 Å across, a low mode with * can be off by half or more, as one was in our test of HfVGe.", "Wavevectors q are in the reciprocal axes of the conventional cell.", "The remaining notes are on the crystal's structure and ground state.", "In our tests on five chlorides and bromides, the gap in r²SCAN with a U was up to 1.5 eV too narrow. We have tested no fluoride, whose gap may be several eV too narrow.", "r²SCAN+U can choose the wrong magnetic order, or give one to a crystal that really has none."], "values": {"has_imaginary_modes": false, "highest_frequency_cm-1": 530, "optical_frequencies_at_gamma_cm-1": [61, 122, 122, 147, 154, 156, 158, 160, 169, 171, 177, 179, 221, 263, 265, 269, 272, 298, 299, 300, 301, 321, 340, 354, 367, 372, 412, 415, 424, 425, 460, 461, 511], "highest_longitudinal_frequency_at_gamma_cm-1": 530, "frequencies_at_zone_boundary_cm-1": {"q = (1/2, 1/2, 1/2)": [68, 68, 109, 109, 120, 120, 138, 138, 156, 156, 160, 160, 171, 171, 178, 178, 266, 266, 297, 297, 300, 300, 315, 315, 333, 333, 360, 360, 411, 411, 422, 422, 460, 460, 480, 480], "q = (1/2, 0, 0)": [82, 82, 98, 101, 104, 122, 155, 157, 174, 178, 178, 179, 183, 184, 208, 211, 228, 228, 251, 256, 292, 295, 300, 311, 333, 348, 350, 354, 405, 406, 416, 427, 477, 490, 492, 502], "q = (0, 0, 1/2)": [82, 82, 98, 98, 114, 114, 154, 154, 175, 175, 181, 181, 184, 184, 208, 208, 227, 227, 254, 254, 293, 293, 307, 307, 341, 341, 351, 351, 400, 400, 428, 428, 482, 482, 497, 497], "q = (0, 1/2, 0)": [89, 89, 98, 98, 109, 109, 147, 147, 162, 162, 185, 185, 191, 191, 194, 194, 254, 254, 268, 268, 272, 272, 324, 324, 332, 332, 354, 354, 386, 386, 395, 395, 473, 473, 524, 524], "q = (1/2, 0, 1/2)": [97, 97, 109, 109, 136, 136, 160, 160, 161, 161, 170, 170, 174, 174, 191, 191, 256, 256, 271, 271, 275, 275, 320, 320, 351, 351, 362, 362, 383, 383, 397, 397, 467, 467, 525, 525], "q = (0, 1/2, 1/2)": [104, 104, 109, 109, 127, 127, 128, 128, 154, 154, 163, 163, 196, 196, 198, 198, 257, 257, 258, 258, 297, 297, 313, 313, 334, 334, 347, 347, 404, 404, 409, 409, 482, 482, 493, 493], "q = (1/2, 1/2, 0)": [105, 105, 110, 110, 124, 124, 128, 128, 155, 155, 162, 162, 196, 196, 198, 198, 256, 256, 258, 258, 301, 301, 312, 312, 330, 330, 350, 350, 401, 401, 411, 411, 482, 482, 493, 493]}, "dispersion_cm-1": {"(ζ, 0, 0)": {"ζ = 0": [0, 0, 0, 61, 122, 122, 147, 154, 156, 159, 160, 169, 171, 177, 189, 221, 263, 265, 269, 272, 298, 299, 300, 301, 335, 340, 367, 372, 393, 412, 424, 425, 455, 461, 507, 511], "ζ = 1/4*": [42, 53, 80, 98, 114, 130, 137, 141, 162, 165, 170, 172, 175, 190, 195, 213, 254, 262, 263, 275, 276, 279, 308, 319, 330, 331, 363, 367, 400, 408, 414, 436, 458, 476, 502, 509], "ζ = 1/2": [82, 82, 98, 101, 104, 122, 155, 157, 174, 178, 178, 179, 183, 184, 208, 211, 228, 228, 251, 256, 292, 295, 300, 311, 333, 348, 350, 354, 405, 406, 416, 427, 477, 490, 492, 502]}, "(0, ζ, 0)": {"ζ = 0": [0, 0, 0, 61, 122, 122, 147, 154, 156, 158, 162, 171, 172, 179, 216, 221, 263, 265, 269, 273, 298, 299, 301, 301, 321, 340, 354, 367, 372, 415, 424, 425, 458, 460, 511, 530], "ζ = 1/4*": [50, 74, 83, 93, 106, 107, 133, 151, 151, 166, 173, 182, 182, 182, 203, 217, 257, 268, 268, 269, 280, 280, 316, 320, 327, 336, 351, 366, 373, 402, 407, 409, 468, 469, 516, 529], "ζ = 1/2": [89, 89, 98, 98, 109, 109, 147, 147, 162, 162, 185, 185, 191, 191, 194, 194, 254, 254, 268, 268, 272, 272, 324, 324, 332, 332, 354, 354, 386, 386, 395, 395, 473, 473, 524, 524]}, "(0, 0, ζ)": {"ζ = 0": [0, 0, 0, 61, 122, 122, 147, 154, 156, 160, 160, 169, 171, 177, 188, 221, 263, 265, 269, 272, 298, 299, 300, 302, 340, 340, 367, 372, 384, 412, 424, 425, 460, 461, 506, 511], "ζ = 1/4*": [43, 53, 81, 98, 113, 131, 137, 141, 161, 161, 170, 174, 183, 185, 194, 213, 254, 261, 265, 272, 276, 283, 309, 318, 333, 335, 356, 368, 395, 406, 418, 437, 461, 476, 500, 508], "ζ = 1/2": [82, 82, 98, 98, 114, 114, 154, 154, 175, 175, 181, 181, 184, 184, 208, 208, 227, 227, 254, 254, 293, 293, 307, 307, 341, 341, 351, 351, 400, 400, 428, 428, 482, 482, 497, 497]}}, "density_of_states": {"bin_width_cm-1": 40, "percent_of_modes": [0, 2, 10, 14, 14, 5, 10, 10, 11, 4, 8, 5, 6, 1]}, "mean_frequency_cm-1": 265, "mean_frequency_by_element_cm-1": {"Co": 220, "Fe": 217, "F": 288}, "debye_temperature_of_the_mean_frequency_K": 508, "widest_gap_cm-1": 0, "zero_point_energy_meV_per_atom": 49.2, "vibrational_free_energy_meV_per_atom": {"50 K": 49, "100 K": 47, "200 K": 36, "298 K": 15, "600 K": -88, "1000 K": -282}, "vibrational_entropy_J_per_K_mol_atoms": {"50 K": 1.4, "100 K": 6.1, "200 K": 16.1, "298 K": 24.0, "600 K": 40.1, "1000 K": 52.5}, "isochoric_heat_capacity_J_per_K_mol_atoms": {"50 K": 3.6, "100 K": 10.3, "200 K": 18.3, "298 K": 21.4, "600 K": 24.0, "1000 K": 24.6}, "isochoric_specific_heat_at_298_K_J_per_g_K": 0.673, "mean_on_site_force_constant_N_per_m": {"Co": 208, "Fe": 192, "F": 111}, "rms_displacement_along_one_axis_at_298_K_Å": {"Co": 0.082, "Fe": 0.084, "F": 0.11}, "rms_displacement_along_one_axis_at_0_K_Å": {"Co": 0.041, "Fe": 0.043, "F": 0.064}, "rms_displacement_by_axis_at_298_K_Å": {"Co": {"a": 0.081, "b": 0.086, "c": 0.081}, "Fe": {"a": 0.084, "b": 0.087, "c": 0.084}, "F": {"a": 0.11, "b": 0.118, "c": 0.11}}}, "structure": {"cell": {"a": 5.72, "b": 4.688, "c": 5.713, "beta": 110.66}, "sites": [["Co", "2a", 0, 0, 0], ["Fe", "2d", 0.5, 0, 0.5], ["F", "4e", 0.1479, 0.2001, 0.3403], ["F", "4e", 0.3452, 0.6956, 0.643]], "relaxed_in": "r²SCAN+U (U = 2.3 eV on Co and 2.5 eV on Fe)", "starting_structure": "a calculated one from the Alexandria database"}, "ground_state": {"method": "r²SCAN+U", "program": "dft", "energy_above_hull_meV_per_atom": 1, "magnetic_order": "antiferromagnetic"}, "notes_on_the_results": {"notes": ["The zone's boundary is listed only where a wave doubles the cell. The softest mode there has 39% of its kinetic energy on Fe, 37% on Co and 23% on F.", "The spectrum has no gap wider than 6 cm⁻¹.", "The forces are those of its calculated antiferromagnetic order at 0 K."]}, "run_times": {"this_property": ["r²SCAN+U single point, 92 runs (spin-polarised): from 27 s (12 atoms, 128 k-points) to 3.6 min (24 atoms, 64 k-points) on 16 vCPUs, summing to 2.5 h.", "PBEsol+U single point, 4 runs (12 atoms, spin-polarised): from 10 s (36 k-points, light settings) to 26 s (64 k-points) on 4 vCPUs (Intel Xeon), summing to 69 s.", "PBEsol+U single point (12 atoms, 256 k-points, spin-polarised): 22 s on 16 vCPUs (Intel Xeon).", "PBEsol+U search for the lowest filling of the orbitals, 2 runs (12 atoms, 3×3×3 k-mesh, spin-polarised, light settings): 18 to 63 s each on 4 vCPUs (Intel Xeon).", "PBEsol+U relaxation (12 atoms, 64 k-points, spin-polarised, 4 steps): 13 s on 16 vCPUs (Intel Xeon).", "PBEsol+U single point with band energies, 2 runs (12 atoms, 256 k-points, spin-polarised): 13 s (bands at 251 k-points) and 22 s (bands at 95 k-points) on 16 vCPUs.", "PBEsol+U DFPT permittivity and Born charges with their ground state (12 atoms, 96 k-points, further k-points of its own for the field's response, spin-polarised): 3.6 min on 16 vCPUs (Intel Xeon).", "phonopy, phonon spectrum and thermal properties from given force constants (12 atoms): 10 s on 4 vCPUs (Intel Xeon).", "phonopy, phonon density of states from given force constants (12 atoms): 4 s on 4 vCPUs (Intel Xeon).", "phonopy, phonon dispersion from given force constants (12 atoms): 1 s on 4 vCPUs (Intel Xeon).", "Together these used 41 vCPU-hours."]}}